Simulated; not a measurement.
{"formula": "K6MnSe4", "space_group": "P6_3mc", "property": "relaxed structure and formation energy", "method": {"name": "r²SCAN+rVV10", "program": "dft", "known_error": "On compounds with a large volume per atom in our tests, it missed measured formation enthalpies by 0.06 eV per atom and volumes by 1.7% on average. Its competing phases and elements may have used one too. Put on one zero, their energies agreed within 0.13 meV per atom in nine of ten, but about one magnetic run in fifty ended in another state."}, "notes": ["A learned potential took the relaxation's first steps, and DFT finished it. No distortion of lower symmetry was looked for, except any that an order of spins or orbitals brings, so the crystal may be unstable against one.", "The hull is built from a list of measured and predicted phases of these elements, in the same method. Most of those were relaxed by a learned potential and then loosely by DFT, which in a few left the potential's cell as it was.", "In our tests the cohesive energies of 22 transition metals missed by 0.4 eV per atom on average, and a compound carries its elements' errors in proportion.", "A label such as K1 counts that element's sites, in the structure's order.", "The formation energy is relative to bcc K, antiferromagnetic δ-Mn (lower in r²SCAN+rVV10 than its usual form) and trigonal Se.", "Our list of phases has no other structure of this formula, so none was compared.", "Without a U, the gap in r²SCAN+rVV10 of a compound with moments on an open d shell can be several times too narrow.", "r²SCAN+rVV10 can choose the wrong magnetic order, or give one to a crystal that really has none."], "values": {"formation_energy_eV_per_atom": -1.307, "energy_above_hull_meV_per_atom": 0, "cohesive_energy_eV_per_atom": 3.11, "band_gap_eV": 1.85, "gap_is_direct": false, "least_direct_gap_eV": 1.87, "density_g_per_cm3": 2.84, "volume_Å3_per_atom": 32.13, "magnetic_order": "antiferromagnetic", "kind_of_order_is_decided_in_this_method": true, "net_moment_μB_per_formula_unit": 0.0, "dimensions_of_bonding": 3, "is_polar": true, "nearest_neighbours_Å": {"Mn–Se": 2.57, "K–Se": 3.21}, "neighbours": {"K1": "4 Se (2 at 3.21, 1 at 3.24 and 1 at 3.30 Å) [KSe₄, with angles of 79, 105, 108 and 137°]", "K2": "6 Se at 3.31 to 3.80 Å, 1 Mn at 3.54 Å and 2 K at 3.65 Å [KSe₆ octahedron, uneven bonds, angles 69 to 100°]", "Mn": "4 Se at 2.57 Å [MnSe₄ tetrahedron]", "Se1": "1 Mn at 2.57 Å and 9 K (3 at 3.30, 3 at 3.35 and 3 at 3.80 Å)", "Se2": "1 Mn at 2.57 Å and 7 K at 3.21 to 3.50 Å"}, "lowest_mixture_of_other_formulas": [{"formula": "K2Se", "space_group": "Fm-3m", "share_of_atoms": 0.545, "formation_energy_eV_per_atom": -1.292, "structure_is_from": "the Materials Project"}, {"formula": "K2MnSe2", "space_group": "Ibam", "share_of_atoms": 0.455, "formation_energy_eV_per_atom": -1.286, "structure_is_from": "the Materials Project"}], "energy_above_that_mixture_meV_per_atom": -18}, "measured": ["Measured at an unlisted temperature: a = 10.263 Å and c = 7.885 Å (Bronger and Balk-Hardtdegen, Zeitschrift für anorganische und allgemeine Chemie 574, 89, 1989; COD 1539888). The relaxed volume is 1.7% smaller. In the measured cell, the relaxed fractional coordinates put every atom within 0.03 Å of its measured place.", "Measured: volume 32.69 Å³/atom (diffraction)."], "structure": {"cell": {"a": 10.207, "c": 7.835}, "sites": [["K", "6c", 0.1472, 0.8528, 0], ["K", "6c", 0.4732, 0.5268, 0.3186], ["Mn", "2b", "1/3", "2/3", 0.7016], ["Se", "2b", "1/3", "2/3", 0.0299], ["Se", "6c", 0.1948, 0.8052, 0.601]], "relaxed_in": "r²SCAN+rVV10", "before_relaxation": {"source": "a measured one from the Crystallography Open Database", "space_group": "P6_3mc", "cell": {"a": 10.263, "c": 7.885}, "sites": [["K", "6c", 0.1459, 0.8541, 0], ["K", "6c", 0.4724, 0.5276, 0.3201], ["Mn", "2b", "1/3", "2/3", 0.7035], ["Se", "2b", "1/3", "2/3", 0.0302], ["Se", "6c", 0.1946, 0.8054, 0.6024]]}}, "notes_on_the_results": {"notes": ["The relaxed crystal is itself among the listed phases, one from the Materials Project, and the Materials Project or the COD lists a sample in its space group.", "The spins lie 7.1 Å or more apart and hardly couple, so they would be paramagnetic at all but the lowest temperatures.", "The band gap is indirect, from K to Γ. The least direct gap lies at Γ."]}, "run_times": {"relaxation_and_ground_state": ["r²SCAN+rVV10 single point (22 atoms, 3×3×3 k-mesh, spin-polarised): 54 s on 4 vCPUs (Intel Xeon 6975P-C).", "r²SCAN+rVV10 single point, 9 runs (spin-polarised): from 16 s (22 atoms, 3×3×3 k-mesh, light settings) to 57 s (44 atoms, 32 k-points, light settings) on 16 vCPUs, summing to 5.0 min.", "r²SCAN+rVV10 relaxation (22 atoms, 3×3×3 k-mesh, spin-polarised, 5 steps): 2.2 min on 4 vCPUs (Intel Xeon Platinum 8488C).", "r²SCAN+rVV10 single point with band energies, 2 runs (22 atoms, 80 k-points, spin-polarised): 73 s (bands at 16 k-points) and 74 s (bands at 28 k-points) on 16 vCPUs (AMD EPYC).", "Together these used 2.2 vCPU-hours."]}}